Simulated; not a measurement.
{"formula": "Lu2Ge2O7", "space_group": "P-1", "property": "point defect", "of": {"defect": "N on O's site", "site": ["O", "2i", 0.0385, 0.9008, 0.6403]}, "method": {"name": "r²SCAN supercell at one k-point, searched from several starting structures in PBEsol, relaxed in VASP, given its energies by single points in our DFT code, corrected for its size, and set against HSE06's band edges", "program": "VASP 6.6.1 for the supercells' structures, with our DFT code for their energies, our DFT code for the band edges and the permittivity, and pydefect 0.10.1 for the correction", "known_error": "Twenty-four acceptors' levels were 0.26 eV from measured ones on average, and mostly too deep; formation energies were 0.5 eV off for Schottky and Frenkel pairs, nearly all in halides, and a like calculation of neutral oxygen vacancies was 0.8 eV off. All those tests but the oxygen vacancies' had VASP's energies for the supercells, and not our DFT code's. The cells weren't relaxed again in our DFT code, which would usually change the energies only slightly. A capture's relaxation and emission peak are more sensitive to that."}, "notes": ["The remaining notes are on the crystal's structure and ground state.", "The gap in r²SCAN is typically 20 to 30% too narrow, by our tests."], "caution": "Some of these results are doubtful; see the notes after them.", "structure": {"cell": {"a": 6.583, "b": 6.795, "c": 6.824, "alpha": 83.87, "beta": 63.16, "gamma": 82.19}, "sites": [["Lu", "2i", 0.2313, 0.4462, 0.2434], ["Lu", "2i", 0.2447, 0.8444, 0.8366], ["Ge", "2i", 0.2302, 0.9387, 0.3514], ["Ge", "2i", 0.298, 0.3336, 0.7299], ["O", "2i", 0.0385, 0.9008, 0.6403], ["O", "2i", 0.1369, 0.1613, 0.9271], ["O", "2i", 0.1435, 0.4632, 0.5959], ["O", "2i", 0.2555, 0.7657, 0.1692], ["O", "2i", 0.3516, 0.5114, 0.87], ["O", "2i", 0.3921, 0.1442, 0.2453], ["O", "2i", 0.4481, 0.7937, 0.4518]], "relaxed_in": "r²SCAN", "starting_structure": "a calculated one from the Open Quantum Materials Database"}, "values": {"host_band_gap_eV": 5.3, "stable_charges": null, "transition_levels": [{"charges": "+3/+2", "above_valence_band_eV": null, "below_conduction_band_eV": null}, {"charges": "+2/+1", "above_valence_band_eV": null, "below_conduction_band_eV": null}, {"charges": "+1/0", "above_valence_band_eV": null, "below_conduction_band_eV": null}, {"charges": "0/-1", "above_valence_band_eV": 2.15, "below_conduction_band_eV": 3.16}], "formation_energy_with_fermi_level_at_valence_band_top_eV": {"+3": null, "+2": -0.45, "+1": null, "0": 3.44, "-1": 5.59}, "formation_energy_with_fermi_level_in_mid_gap_eV": 2.94, "growth_for_these_energies": {"favours_the_defect": "most", "chemical_potentials_from_elements_at_0_K_eV": {"N": -1.03, "O": -2.73}, "in_equilibrium_with": ["the phases into which the crystal would decompose, in its place", "elemental Ge", "N₂ gas at 1000 K and 1 bar", "solid GeO₂ from the Materials Project"]}, "unpaired_electrons": {"+3": null, "+2": 1, "+1": 0, "0": 1, "-1": 0}, "capture_of_a_carrier": {"charge_before": 0, "captures": "electron", "zero_phonon_line_eV": 3.16, "relaxation_energy_eV": 1.46, "mean_phonon_energy_meV": 52, "huang_rhys_factor": 27.8, "classical_barrier_to_nonradiative_capture_eV": 0.5, "emission_peak_if_radiative_eV": 1.7, "emission_width_at_300_K_eV": 0.74}}, "ground_state": {"method": "r²SCAN", "program": "our DFT code", "energy_above_hull_meV_per_atom": 46, "magnetic_order": "none"}, "notes_on_the_results": {"notes": ["Charges from +3 to −1 were calculated, in a supercell of 88 atoms whose images lie 9.9 Å apart. There, at one mean-value k-point, away from Γ, VASP relaxed 19 defect structures with PBEsol, and then, with r²SCAN, the best at each charge that the defect held. A relaxation stops, often at its first step in the second functional, once it is predicted to gain under 4 meV more in the first or 8 meV in the second, and that gain is counted. One that runs out of steps may have up to 50 meV left. The size correction (after Kumagai and Oba) uses a static permittivity of 11.0 to 14.9 by axis. Of three sites it is on the one that is lowest at a charge of −1, by 0.00 and 0.75 eV in PBEsol. Its other charges were started only there, and on another site its levels may differ. Of the seven sites that O has, only three were calculated.", "Aligned by the mean electrostatic potential, HSE06's valence-band top lies 0.82 eV below r²SCAN's, and its conduction-band bottom 0.33 eV above r²SCAN's, whose gap is 4.15 eV with the supercell's settings. Unless it is said below, a deep level stays put while those edges move, so its depth changes by that edge's shift.", "The formation energies and levels are from single points in our DFT code with r²SCAN, at the same k-point, on the structures that VASP relaxed: the perfect cell's and the defect's at charges of +3, +2, +1, 0 and −1. The elements' energies are our DFT code's too, as the chemical potentials are. The structures, the spins, the orbitals that decide which states count and the relaxation that follows a capture are VASP's. So are r²SCAN's own gap and band edges above, and the energy by which the perfect crystal traps a carrier, which therefore compares only roughly with the energies here.", "At a charge of −1, it has 2 Ge at 1.83 to 1.88 Å and 2 Lu at 2.30 to 2.49 Å, where O had 2 Ge at 1.81 to 1.93 Å and 1 Lu at 2.27 Å. At a charge of 0, with one unpaired electron and 76% of the atoms' spin on one N, it has 2 Ge at 1.87 to 1.92 Å and 1 Lu at 2.31 Å, where O had 2 Ge at 1.81 to 1.93 Å and 1 Lu at 2.27 Å. At a charge of +2, with one unpaired electron and 68% of the atoms' spin on one N, it has 1 O at 1.36 Å, 1 Ge at 1.88 Å and 1 Lu at 2.34 Å, where O had 2 Ge at 1.81 to 1.93 Å and 1 Lu at 2.27 Å (of which 1 Ge is now 3.32 Å away), and lies 1.2 Å off the site. At a charge of +3, it has 2 O at 1.40 to 1.51 Å, 1 Ge at 2.00 Å and 1 Lu at 2.46 Å, where O had 2 Ge at 1.81 to 1.93 Å and 1 Lu at 2.27 Å (of which 1 Ge is now 3.62 Å away), and lies 1.4 Å off the site.", "At a charge of +1 it or the atoms near it can rearrange, but the best such structure that was found misses being stable by 0.39 eV where it comes nearest: it has 1 O at 1.54 Å, 1 Ge at 1.83 Å and 1 Lu at 2.29 Å, where O had 2 Ge at 1.81 to 1.93 Å and 1 Lu at 2.27 Å (of which 1 Ge is now 3.12 Å away), and lies 0.9 Å off the site.", "These energies put the crystal 5 meV per atom above its competing phases of other formulas, which is within the functional's error, so it is taken as level with them, which narrows the chemical potentials' range or fixes them.", "At a charge of 0 the defect can capture an electron from the conduction-band bottom, which frees 3.16 eV. The atoms then move, by 6.3 amu^½ Å in mass-weighted distance, and give 1.46 eV to phonons, so the emission peaks at 1.70 eV. Of that relaxation, 0.39 eV is the correction for the cell's size, mostly for the ions' polarisation beyond it. The motion and its forces are only those within the cell. By the forces that set off that motion, the phonons' mean energy is 52 meV, and so the Huang–Rhys factor is 28. That makes the band 0.65 eV wide at half its height in the cold, and 0.74 eV at 300 K. The two states' parabolas cross 0.50 eV up, which is the classical barrier to capture without light. Any error in HSE06's gap passes into these energies. Stiff modes rule the phonons' mean energy, so the Huang–Rhys factor is a lower bound. In our tests in GaN, this method's emission peaks were 0.15 to 0.9 eV too low.", "The closed shell at a charge of +1 came out unstable beside a stable open one, from whose structure it wasn't started. So a lower form or spin of it may have been missed, and its energy and levels aren't settled.", "These numbers aren't settled, and are only for information. With the Fermi level at the valence-band top, the formation energy came out at 1.89 eV at a charge of +1. Counted from the valence-band top, the runs put the level (+2/0) at 1.94 eV.", "N₂ and O₂ are taken as no richer than at 1000 K and 1 bar, and all else is at 0 K. With the Fermi level near enough to the valence-band top its energy is below zero, so it would form until it had pushed the Fermi level back.", "By this method, the last hole at a charge of +3 is bound hardly more deeply, if at all, than one that traps itself in the perfect crystal, which gains 0.93 eV with its self-interaction avoided. So it may belong or pass to the host, and that charge may not be stable. Only the nearest neighbours are listed, so longer bonds may be left out. HSE06 often makes so wide a gap too narrow, by a few tenths of an eV or, in the widest, by over 2 eV, so levels may lie further from one edge or both than is given, and one just inside the true gap may be missed. The edges' error also passes into the formation energies of charged states, and of those with a shallow or localised carrier.", "With two or more holes, this defect may have a lower structure than the search found, since the atoms around it can then bond or move in more ways than were tried. So the values that this is likeliest to change aren't given, and the others are for the structures that were found.", "The remaining notes are on the crystal's structure and ground state.", "The crystal's relaxation began in space group P1 with 22 atoms in the primitive cell, and ended within 0.03 Å of the higher symmetry of space group P-1.", "The crystal lies 46 meV per atom above another structure of this formula, one built by analogy with a form of Ho₂Ge₂O₇, in space group Fd-3m.", "Another structure of this formula, a measured one (COD 1563634) in space group P4_12_12, lies 28 meV per atom below the crystal."]}, "run_times": {"this_property": ["Our DFT code, r²SCAN single point (22 atoms, 36 k-points): 20 s on 4 vCPUs (AMD EPYC).", "Our DFT code, r²SCAN single point (22 atoms, 180 k-points): 25 s on 16 vCPUs (AMD EPYC).", "Our DFT code, HSE06 single point with band energies (22 atoms, 3×3×3 k-mesh, bands at 1 k-point): 1.9 min on 16 vCPUs (AMD EPYC).", "Our DFT code, r²SCAN single point with band energies (22 atoms, 80 k-points, bands at 4 k-points): 16 s on 16 vCPUs (AMD EPYC).", "Our DFT code, r²SCAN DFPT Γ-point phonons, permittivity and Born charges with their ground state (22 atoms, 36 k-points, further k-points of its own for the field's response): 54 s on 16 vCPUs (AMD EPYC).", "pydefect, finite-size charge corrections, 23 runs: 1 to 3 s each on 4 vCPUs, summing to 46 s.", "Our DFT code, r²SCAN single point, 6 runs (88 atoms, 1 k-point): from 75 s (charged cell) to 2.2 min (spin-polarised) on 4 vCPUs (Intel Xeon), summing to 10 min.", "Its runs, timed or not, include those on the perfect crystal, and any on an element, but not those behind its hull of competing phases."]}}